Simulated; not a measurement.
{"formula": "TiV4W3", "space_group": "P4/mmm", "property": "magnetic moments under pressure", "method": {"name": "r²SCAN, from cells of slightly less and more volume with the shape and atoms relaxed, at 0 K", "program": "dft", "known_error": "In our tests of r²SCAN on three strongly magnetic metals, the net moment's fall with pressure was within 12% of the measured one in two of them, but three times too small in YFe₂, and in 29 crystals whose d ln m/d ln V was 1 or more, another meta-GGA found no magnetic order in half, and typically differed by a factor of two in the rest."}, "notes": ["The values leave out spin–orbit coupling."], "caution": "The crystal's structure or ground state is in some doubt; see the notes after the results.", "structure": {"cell": {"a": 4.355, "c": 6.16}, "sites": [["Ti", "1a", 0, 0, 0], ["V", "4i", 0, 0.5, 0.255], ["W", "1b", 0, 0, 0.5], ["W", "1c", 0.5, 0.5, 0], ["W", "1d", 0.5, 0.5, 0.5]], "relaxed_in": "r²SCAN", "starting_structure": "a calculated one from the Alexandria database"}, "values": {"log_moment_slope_with_log_volume": 7.05, "hydrostatic_bulk_modulus_GPa": 212}, "ground_state": {"method": "r²SCAN", "program": "dft", "energy_above_hull_meV_per_atom": 29, "magnetic_order": "ferromagnetic", "kind_of_order_is_decided_in_this_method": false}, "notes_on_the_results": {"notes": ["With 2% less and more volume (steps of 0.02 in ln V), and the shape and atoms relaxed, in the same magnetic order, the pressure changes by +4.36 and −4.13 GPa, which is a bulk modulus of 212 GPa. Each 1% of volume changes a by 0.33% and c by 0.34%.", "The integral of the spin density's size, which is 0.40 μB per atom, changes by −16.00% when squeezed and by +12.18% when stretched, so d ln m/d ln V is 7.05. The net moment changes by −0.328 and +0.204 μB per formula unit.", "The remaining notes are on the crystal's structure and ground state.", "The magnetic order is undecided, since the lowest states are too close to rank with confidence. DFT often gives a metal weak moments that the real one lacks, so this one's may not be real."]}, "run_times": {"this_property": ["r²SCAN relaxation in a fixed cell, 5 runs (8 atoms, 720 k-points, spin-polarised): from 11 s (1 step) to 24 s (3 steps) on 16 vCPUs, summing to 87 s."]}}